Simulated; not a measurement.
{"material": "amorphous La₄₁Ti₄₀Ta₁₉ oxide", "family": "optical oxide films and glasses", "design": {"base": "La", "second": "Ta", "second_percent": 19, "third": "Ti", "third_percent": 40, "fourth": null, "fourth_percent": 0}, "nominal_atomic_percent": {"La": 14.19, "O": 65.4, "Ta": 6.57, "Ti": 13.84}, "method": "One cell of this glass, which learned potentials quenched from the melt and DFT then relaxed. One cell's values scatter about the glass's. Springs kept the hot anions from pairing. So fast a quench leaves more disorder than a real glass has, and the composition may really crystallise or unmix. VASP then calculated the cells in r²SCAN+rVV10 at one k-point, without spin. A cell counts as relaxed if no force is over 0.15 eV/Å. A learned potential proposes how the ions follow a strain or a field, and directions in which it slides are pinned. That can leave one cell's modulus a fifth too high. The moduli are Voigt's averages, an upper bound. Neighbours are counted within 1.32 times the cation's usual distance to its three nearest anions, and their means are over the cations. The mean bond length averages each kind of bond's median. The formation energy is from the elements' crystals and molecules, whose runs had their own cutoff and k-meshes, with no correction. The electrons' responses are plain r²SCAN's. The spectrum is of independent electrons on a finer mesh, with the empty bands raised by HSE06's shift. Tauc's line is fitted where α is 30,000 to 200,000 per cm, and no gap is given where it ends well below the cells' lowest transitions. The index is at 633 nm, from ε∞ in a finite field, with that spectrum's dispersion.", "check_against_measurements": {"summary": "Against measurements on dense films and bulk glasses of oxides and oxynitrides, this method's mean error, and its root-mean-square error in a change, were: density 1% low and 5% (45 cases); Young's modulus 18% low and 21% (29 cases); index 1% high and 3% (34 cases); dielectric constant κ 3% low and 37% (76 cases); Tauc gap 13% low and 23% (31 cases, and 1 with no value). Over amorphous materials of all sorts, they were 1% high and 2% for 50 bond lengths, and 1% high and 13% for 53 coordination numbers. No formation energy or thermal conductivity was compared.", "properties": {"density": {"bar": "met", "least_change_taken_as_resolved": "12%"}, "Young's modulus": {"bar": "missed, with an error in a change of 21% (23% among films), against a bar of 11% and 64% for predicting no change", "least_change_taken_as_resolved": "26%"}, "refractive index": {"bar": "missed, with an error in a change of 4.1% among films, against a bar of 3.5% and 19% for predicting no change", "least_change_taken_as_resolved": "7%"}, "dielectric constant κ": {"bar": "missed, with an error in a change of 37% (45% among films), against a bar of 15% and 90% for predicting no change", "least_change_taken_as_resolved": "57%"}, "Tauc gap": {"bar": "missed, with an error in a change of 23%, against a bar of 9% and 39% for predicting no change", "least_change_taken_as_resolved": "26%"}, "mean bond length": {"bar": "missed, with an error in a change of 2.7% among films, against a bar of 2% and 22% for predicting no change", "least_change_taken_as_resolved": "4%"}, "mean coordination number": {"bar": "missed, with an error in a change of 13% (15% among films), against a bar of 10% and 69% for predicting no change", "least_change_taken_as_resolved": "17%"}}}, "known_limit": "In the comparison with measurements, five of nine films with much La or Zr had a calculated κ of 1.6 to 1.8 times the measured one, though two of LaLuO₃ had a third too little. So a rise in κ that comes from adding either may not be real.", "atoms_in_the_cell": {"La": 15, "O": 68, "Ta": 7, "Ti": 14}, "density_g_per_cm3": 6.071, "youngs_modulus_gpa": 96.863, "mean_coordination": 6.611, "mean_bond_length_angstrom": 2.24, "formation_energy_ev_per_atom": -3.512, "static_dielectric_constant": 24.437, "refractive_index": 2.18, "tauc_gap_ev": 4.478, "bulk_modulus_gpa": 93.061, "shear_modulus_gpa": 36.51, "electronic_dielectric_constant": 4.56, "hse06_gap_between_levels_at_gamma_ev": 4.321, "failures": [], "structure_from_the_learned_potential": {"cubic_cell_side_angstrom": 11.226, "positions_angstrom": {"La": [[5.246, 1.641, 10.895], [6.228, 11.113, 2.491], [4.023, 6.404, 1.002], [9.313, 2.469, 11.171], [0.178, 7.603, 0.144], [2.963, 4.693, 4.296], [5.415, 9.86, 6.089], [0.73, 1.128, 6.161], [1.838, 1.746, 1.922], [7.909, 10.588, 9.556], [8.242, 7.146, 4.111], [6.595, 3.729, 2.859], [5.709, 5.445, 6.58], [10.329, 10.172, 2.743], [0.712, 4.746, 7.414]], "O": [[4.339, 8.203, 10.561], [9.576, 5.317, 7.162], [9.835, 3.566, 4.455], [8.687, 4.44, 9.729], [7.666, 10.25, 4.602], [7.966, 2.044, 5.85], [0.587, 8.258, 2.796], [3.577, 4.617, 6.811], [6.203, 7.645, 5.137], [7.259, 0.359, 0.267], [10.126, 0.643, 9.935], [7.834, 5.98, 2.051], [10.623, 1.245, 2.001], [3.448, 1.677, 9.12], [5.066, 5.61, 3.246], [2.023, 6.676, 7.978], [5.339, 0.58, 4.627], [0.539, 2.95, 0.059], [4.952, 3.422, 4.707], [6.149, 6.099, 11.019], [7.65, 4.961, 5.08], [1.837, 9.009, 9.888], [6.363, 9.008, 8.198], [1.231, 0.001, 8.283], [1.59, 10.785, 2.926], [5.023, 2.338, 7.092], [10.433, 2.842, 6.904], [2.911, 4.091, 0.92], [1.955, 0.12, 11.012], [4.279, 10.9, 1.094], [7.104, 1.693, 9.202], [4.331, 10.61, 9.597], [4.267, 9.341, 3.772], [8.693, 8.524, 2.014], [9.45, 3.632, 1.973], [3.903, 6.939, 5.538], [10.56, 9.287, 9.135], [11.028, 5.961, 9.384], [5.976, 7.889, 2.22], [5.293, 2.033, 1.941], [3.525, 0.28, 6.605], [4.537, 6.789, 8.547], [0.312, 5.468, 1.093], [10.97, 9.883, 0.455], [10.444, 6.175, 3.733], [2.01, 2.709, 7.054], [2.185, 4.148, 9.282], [3.101, 7.111, 3.066], [6.923, 3.493, 0.242], [5.124, 3.897, 9.323], [9.73, 10.669, 6.869], [2.623, 8.714, 1.152], [10.01, 8.582, 4.825], [0.424, 8.111, 6.682], [1.847, 8.777, 4.875], [3.271, 9.002, 7.508], [10.032, 0.705, 4.567], [7.343, 3.805, 7.507], [6.974, 8.685, 10.797], [8.961, 7.762, 7.782], [9.003, 7.048, 10.73], [7.928, 1.62, 2.974], [2.258, 6.431, 10.663], [0.978, 3.739, 3.112], [7.088, 0.095, 7.092], [1.324, 6.128, 5.403], [2.642, 1.991, 4.375], [7.084, 6.224, 8.705]], "Ta": [[0.363, 10.706, 10.056], [2.445, 7.714, 6.424], [5.964, 7.741, 9.452], [6.717, 4.585, 9.974], [9.233, 6.212, 9.009], [2.498, 9.125, 3.009], [8.888, 3.802, 6.151]], "Ti": [[2.897, 7.56, 9.332], [4.971, 7.433, 3.727], [10.8, 4.721, 2.623], [4.236, 1.799, 5.286], [10.233, 8.946, 7.347], [8.467, 0.167, 5.686], [3.369, 9.989, 11.117], [0.236, 7.543, 4.533], [7.647, 7.437, 1.03], [6.748, 1.982, 7.453], [3.415, 3.33, 8.143], [3.11, 0.067, 8.358], [1.533, 4.418, 11.051], [9.588, 2.097, 3.292]]}}, "structure_relaxed_by_dft": {"cubic_cell_side_angstrom": 11.179, "positions_angstrom": {"La": [[5.397, 1.624, 10.902], [6.173, 11.039, 2.546], [4.035, 6.436, 1.0], [9.215, 2.316, 11.06], [0.165, 7.594, 0.192], [2.939, 4.608, 4.122], [5.254, 9.879, 6.2], [0.861, 1.055, 5.953], [1.719, 1.749, 1.757], [8.017, 10.448, 9.497], [8.104, 7.307, 4.153], [6.685, 3.745, 2.898], [5.616, 5.363, 6.598], [10.228, 10.16, 2.678], [0.782, 4.593, 7.416]], "O": [[4.3, 8.282, 10.436], [9.608, 5.223, 7.201], [9.332, 3.68, 4.194], [8.699, 4.431, 9.689], [7.745, 10.185, 4.465], [8.005, 2.024, 5.861], [0.552, 8.237, 2.799], [3.39, 4.38, 6.817], [6.049, 7.696, 5.204], [7.453, 0.355, 0.276], [10.126, 0.637, 9.714], [7.858, 5.954, 2.104], [10.54, 1.209, 1.836], [3.479, 1.93, 9.553], [5.047, 5.578, 3.136], [2.037, 6.543, 7.945], [5.339, 0.64, 4.687], [0.546, 2.976, 0.014], [5.04, 3.478, 4.853], [6.176, 6.127, 11.034], [7.59, 5.152, 5.22], [1.763, 8.932, 9.803], [6.33, 8.983, 8.19], [1.264, 11.111, 8.192], [1.558, 10.813, 3.017], [4.997, 2.089, 7.261], [10.559, 2.93, 6.429], [2.79, 4.16, 1.141], [1.872, 0.118, 10.956], [4.397, 10.87, 0.879], [7.255, 1.672, 9.175], [4.1, 10.69, 9.294], [4.211, 9.332, 3.771], [8.706, 8.482, 2.003], [9.348, 3.588, 1.797], [3.854, 6.614, 5.417], [10.437, 9.23, 8.97], [11.03, 5.942, 9.381], [6.019, 7.894, 2.311], [5.338, 2.021, 2.01], [3.362, 0.278, 6.47], [4.538, 6.627, 8.628], [0.259, 5.474, 1.186], [10.827, 9.853, 0.376], [10.273, 6.185, 3.776], [2.094, 2.328, 7.492], [2.199, 4.274, 9.369], [3.075, 7.124, 3.007], [6.912, 3.504, 0.287], [5.203, 3.962, 9.232], [9.803, 10.644, 6.723], [2.615, 8.826, 1.135], [9.971, 8.573, 4.938], [0.421, 7.867, 6.667], [1.829, 8.674, 4.884], [3.383, 8.696, 7.373], [10.069, 0.751, 4.469], [7.328, 3.752, 7.449], [6.957, 8.653, 10.786], [8.91, 7.696, 7.642], [8.983, 7.03, 10.694], [7.938, 1.513, 2.958], [2.247, 6.457, 10.684], [0.637, 3.541, 3.143], [7.155, 0.039, 7.04], [1.293, 5.973, 5.296], [2.64, 2.169, 4.498], [7.107, 6.225, 8.7]], "Ta": [[0.354, 10.585, 9.897], [2.439, 7.49, 6.323], [5.941, 7.716, 9.441], [6.777, 4.625, 9.979], [9.255, 6.212, 8.937], [2.428, 9.114, 2.998], [8.823, 3.847, 6.081]], "Ti": [[2.869, 7.507, 9.251], [4.91, 7.414, 3.741], [10.547, 4.699, 2.628], [4.257, 1.864, 5.38], [10.188, 8.844, 7.129], [8.493, 0.154, 5.609], [3.337, 10.028, 10.911], [0.186, 7.457, 4.535], [7.669, 7.382, 1.034], [6.798, 1.903, 7.451], [3.472, 3.423, 8.406], [2.985, 0.612, 8.274], [1.476, 4.496, 11.125], [9.572, 2.089, 3.196]]}}, "run_times": ["melt and quench on the learned potential PET-MAD-S 1.6 (with VASP's single points, to correct its pressure), 6 runs (98 to 104 atoms): 7,317 to 10,290 s each on 4 vCPUs (AMD EPYC, Intel Xeon).", "r²SCAN+rVV10 relaxation in VASP, 6 runs (98 to 104 atoms): 568 to 9,259 s each on 16 vCPUs (AMD EPYC, Intel Xeon).", "r²SCAN response to a field in VASP, 4 runs (98 to 104 atoms): 1,686 to 4,693 s each on 16 vCPUs (AMD EPYC, Intel Xeon).", "r²SCAN+rVV10 force constants in VASP, 4 runs (98 to 104 atoms): 708 to 1,603 s each on 16 vCPUs (AMD EPYC, Intel Xeon).", "r²SCAN+rVV10 elastic constants in VASP, 5 runs (98 to 104 atoms): 1,871 to 4,397 s each on 16 vCPUs (AMD EPYC, Intel Xeon).", "HSE06 levels in VASP, 4 runs (98 to 104 atoms): 436 to 779 s each on 16 vCPUs (AMD EPYC).", "r²SCAN optical spectrum in VASP, 4 runs (98 to 104 atoms): 1,049 to 1,551 s each on 16 vCPUs (AMD EPYC, Intel Xeon).", "r²SCAN+rVV10 elastic constants in VASP, with no result: 2,099 s on 16 vCPUs (AMD EPYC)."]}